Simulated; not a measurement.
{"formula": "Ti2RuPdSb2", "space_group": "I-42d", "property": "refractive index and optical absorption", "method": {"name": "r²SCAN by independent particles, moved to HSE06's gap, without excitons, local fields, phonons or spin–orbit coupling", "program": "dft", "known_error": "In our tests on 54 crystals with direct gaps over 1.2 eV, it missed the refractive index measured below the gap by 3% on average, while Abbe numbers were about a quarter too high, and absorption near the edge was often only half the measured."}, "notes": ["If p, d or f levels of Sb form a band edge, spin–orbit coupling mixes them, which can brighten a weak or forbidden transition, though not one that parity forbids.", "The onsets share the error of HSE06's gap. In our tests on 13 compounds of Ru, Rh or Os without moments, to which it gave under 2.3 eV, HSE06's gap was always wider than the measured one, by 0.35 eV on average."], "caution": "The crystal's structure or ground state is in some doubt; see the notes after the results.", "values": {"refractive_index_at_long_wavelengths": 4.23, "electronic_permittivity": 17.9, "refractive_index_at_589_nm": 5.85, "refractive_index_at_589_nm_by_polarisation": {"across c": 5.73, "along c": 6.11}, "birefringence_at_long_wavelengths": 0.017, "birefringence_at_589_nm": 0.386, "abbe_number": null, "onset_of_direct_absorption_at_1_per_μm_eV": 1.46, "onset_above_band_gap_eV": 0.38, "onset_of_direct_absorption_at_10_per_μm_eV": 1.81, "direct_absorption_at_589_nm_per_μm": 47, "efficiency_of_an_ideal_solar_cell_0.5_μm_thick_by_direct_absorption_percent": 23.0}, "structure": {"cell": {"a": 6.149, "c": 12.252}, "sites": [["Ti", "8d", 0.239, 0.25, 0.125], ["Ru", "4a", 0, 0, 0], ["Pd", "4b", 0, 0, 0.5], ["Sb", "8d", 0.7522, 0.25, 0.125]], "relaxed_in": "r²SCAN", "starting_structure": "a calculated one from the Open Quantum Materials Database"}, "ground_state": {"method": "r²SCAN", "program": "dft", "energy_above_hull_meV_per_atom": 0, "magnetic_order": "none"}, "notes_on_the_results": {"notes": ["Every transition is moved up by 0.30 eV, which makes the least direct gap 1.24 eV, as in HSE06. The band gap in HSE06 is 1.08 eV, and without phonons nothing is absorbed between the two.", "The transition across r²SCAN's least direct gap, at Γ, is forbidden or nearly so: its Kane energy 2|p|²/m is under 0.01 eV. The first transition at that point whose mean Kane energy is 1 eV or more lies 1.17 eV higher.", "The polarisations' onsets lie close together: their spread, from where one reaches 1 per μm to where all do, is 0.06 eV.", "Up to 8 eV, the mean ε₂, smoothed, has peaks of 28 at 2.4 eV, 24 at 4.1 eV, 9.7 at 6.0 eV and 7.5 at 7.1 eV.", "Light of 589 nm lies above the direct gap, so the index there is the real part of a complex one, which we haven't tested and which can change fast with the wavelength. The mean index doesn't rise from 656 nm to 486, where it is 6.07 and 4.52, so it has no Abbe number.", "Sunlight (AM1.5G) offers 44.6 mA/cm² above the band gap of 1.08 eV, of which a film 500 nm thick on a mirror, with no reflection at its front, absorbs 32.0 by direct transitions. With only the radiative loss of a perfect absorber with that gap, a film's efficiency would be 23.0%.", "The remaining notes are on the crystal's structure and ground state.", "Without spin–orbit coupling, a narrow gap in r²SCAN of a compound of Sb, Te, Hg or Tl can be too wide as well as too narrow."]}, "run_times": {"this_property": ["HSE06 single point with band energies (12 atoms, 75 k-points, bands at 7 k-points): 64 s on 16 vCPUs (AMD EPYC).", "r²SCAN single point with independent-particle optics, 2 runs (12 atoms, 147 k-points): 31 s (1 k-point for the optics, 58 empty bands) and 8.4 min (86 empty bands) on 4 vCPUs (AMD EPYC).", "Together these used 53 vCPU-minutes."]}}